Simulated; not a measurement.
{"formula": "NaHg2F8", "space_group": "C2/m", "property": "electric field gradients and quadrupole couplings", "method": {"name": "r²SCAN+rVV10", "program": "dft", "known_error": "These runs use the DFT code's usual PAW data, as the ground state did."}, "notes": ["The gradients are for atoms at rest. Vzz is the tensor's principal value of largest size. A coupling is the size of eQVzz/h, for the isotope's tabulated quadrupole moment Q (Stone, IAEA, INDC(NDS)-0833, 2021). A site's number counts its element's sites in the structure's order.", "Spin–orbit coupling is left out, which can move the gradients at and beside Hg. In our tests it moved some heavy elements' by next to nothing, and Bi's in Bi₂Se₃ by over half.", "We haven't compared a gradient at Hg with measurement, so the known error doesn't cover it.", "The gradients are those of the magnetic state, whose order, uneven filling of the orbitals or slight distortion can give a site a gradient or an asymmetry that the structure's symmetry forbids. Where it makes a site's atoms differ, the largest is given. An NQR line leaves out the hyperfine field of that order, which would split it.", "The remaining notes are on the crystal's structure and ground state.", "Without a U, r²SCAN+rVV10 can turn an insulating oxide or halide with moments into a metal.", "r²SCAN+rVV10 can give a metal moments that are too large, or that the real one lacks, and can choose the wrong order."], "caution": "Some of these results are doubtful; see the notes after them.", "structure": {"cell": {"a": 9.53, "b": 6.537, "c": 5.198, "beta": 103.86}, "sites": [["Na", "2a", 0, 0, 0], ["Hg", "4i", 0.3289, 0, 0.7278], ["F", "4i", 0.1196, 0, 0.692], ["F", "4i", 0.458, 0, 0.2322], ["F", "8j", 0.174, 0.1968, 0.2497]], "relaxed_in": "r²SCAN+rVV10", "starting_structure": "a calculated one from the Alexandria database"}, "values": {"sites": {"Na": {"Vzz_1e21_V_per_m2": 1.1, "asymmetry": 0.24, "isotope": "23Na", "quadrupole_coupling_size_MHz": 2.76, "highest_NQR_line_MHz": 1.39}, "Hg": {"Vzz_1e21_V_per_m2": 15.1, "asymmetry": 0.19, "Vzz_axis": "along c", "isotope": "201Hg", "quadrupole_coupling_size_MHz": 141, "highest_NQR_line_MHz": 71.0}, "F1": {"Vzz_1e21_V_per_m2": 26.5, "asymmetry": 0.05}, "F2": {"Vzz_1e21_V_per_m2": 23.6, "asymmetry": 0.12}, "F3": {"Vzz_1e21_V_per_m2": 24.5, "asymmetry": 0.09}}}, "ground_state": {"method": "r²SCAN+rVV10", "program": "dft", "energy_above_hull_meV_per_atom": 44, "magnetic_order": "antiferromagnetic", "kind_of_order_is_decided_in_this_method": false}, "notes_on_the_results": {"notes": ["At Na, F1, F2 and F3, a coarser mesh of k-points may change the gradient by up to a quarter, or by 0.04 × 10²¹ V/m² where it is small.", "The remaining notes are on the crystal's structure and ground state.", "The magnetic order is undecided, since the lowest states are too close to rank with confidence.", "The ground state's Fermi level lies about 0.3 eV above a gap of about 1.4 eV, with 2 electrons between them for every 22 atoms."]}, "run_times": {"this_property": ["r²SCAN+rVV10 single point with electric field gradients (22 atoms, 672 k-points, spin-polarised): 78 s on 16 vCPUs (Intel Xeon).", "r²SCAN+rVV10 single point with electric field gradients on a coarser k-mesh as a check (22 atoms, 288 k-points, spin-polarised): 21 s on 16 vCPUs (Intel Xeon).", "Together these used 26 vCPU-minutes."]}}